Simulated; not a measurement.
{"formula": "TlReOBr4", "space_group": "C2/m", "property": "orbital make-up of the electronic states", "method": {"name": "r²SCAN+rVV10, with Löwdin's projections of the states", "program": "our DFT code", "known_error": "In our tests on 61 crystals, our DFT code and VASP agreed within 0.05 eV on a centre and 1 point on a share nine times in ten, but another choice of orbitals often changes a share by 10 to 60% of itself, and typically moves a centre by 0.1 eV, or by 0.3 for an early metal's d and 0.7 for a metal's p."}, "notes": ["Our DFT code projects the states on free atoms' orbitals, made orthogonal by Löwdin's method, and our own script averages over energy, so counts and shares are approximate.", "A shell's centre is the mean energy of the middle 80% of its filled states, over all its element's atoms, and its marks are the means around their 10% and 90% points. Its count includes its share of the bonds, so a formally empty shell has one too.", "What a shell has below the lowest energy that is counted, as in the 2s bands of N, O and F, is left out, so its count can be short.", "Energies are from the Fermi level, and states are counted down to −12 eV, or −17 for Tl 6s. A shell may have gaps between its marks, so its centre is a mean and needn't be a level. Weight in a distant band can pull a mark far out, and the centre too.", "Densities of states are of both spins, and are converged to about 5%, except beside narrow peaks and in dips. Those at the Fermi level are averaged over about 0.1 eV, so beside a steep edge they take in its tail.", "The rest of the states lies in shells that aren't named, such as most elements' outer s, or in no orbital, as between the atoms. Most metals' empty p shells aren't projected on, so their neighbours' counts and shares take in part of that weight.", "These states are calculated without spin–orbit coupling, which would split Br 4p, Re 5d and Tl 6p.", "The remaining notes are on the crystal's structure and ground state.", "A non-collinear magnetic order, of which none was calculated, may be lower.", "Without a U, r²SCAN+rVV10 can turn an insulating oxide or halide with moments into a metal.", "The magnetic orders were compared without spin–orbit coupling, which is strong on Re, and can change which is lowest.", "r²SCAN+rVV10 can give a metal moments that are too large, or that the real one lacks, and can choose the wrong order."], "values": {"filled_shells": {"Tl 6s": {"electrons_per_atom": 1.9, "centre_eV": -4.42, "lower_mark_eV": -6.3, "upper_mark_eV": -1.3}, "Tl 6p": {"electrons_per_atom": 0.7, "centre_eV": -3.47, "lower_mark_eV": -5.7, "upper_mark_eV": -1.8}, "Re 5d": {"electrons_per_atom": 4.8, "centre_eV": -4.32, "lower_mark_eV": -7.1, "upper_mark_eV": -0.8}, "O 2p": {"electrons_per_atom": 4.7, "centre_eV": -5.69, "lower_mark_eV": -8.4, "upper_mark_eV": -2.5}, "Br 4p": {"electrons_per_atom": 5.2, "centre_eV": -3.02, "lower_mark_eV": -5.4, "upper_mark_eV": -1.5}}, "states_at_the_fermi_level_per_eV_per_atom": 0.071, "mean_states_per_eV_per_atom_in_ranges_from_the_fermi_level": {"−1.5 to 0 eV": 0.27, "−0.3 to 0 eV": 0.077, "0 to 0.3 eV": 0.23, "0 to 1.5 eV": 0.3}, "shares_at_the_fermi_level_percent": {"Re 5d": 58, "O 2p": 27, "Br 4p": 12, "Tl 6p": 1, "the rest": 2}, "states_at_the_fermi_level_per_eV_per_atom_of_its_element": {"Tl 6s": 0.002, "Tl 6p": 0.006, "Re 5d": 0.29, "O 2p": 0.13, "Br 4p": 0.015}}, "structure": {"cell": {"a": 13.034, "b": 3.751, "c": 7.758, "beta": 108.13}, "sites": [["Tl", "2a", 0, 0, 0], ["Re", "2d", 0, 0.5, 0.5], ["O", "2c", 0, 0, 0.5], ["Br", "4i", 0.3533, 0, 0.1988], ["Br", "4i", 0.3602, 0, 0.659]], "relaxed_in": "r²SCAN+rVV10", "starting_structure": "a calculated one, made by putting other elements into a structure from the Materials Project or the Crystallography Open Database and relaxing it with the learned potential PET-OMat"}, "ground_state": {"method": "r²SCAN+rVV10", "program": "our DFT code", "energy_above_hull_meV_per_atom": 11, "magnetic_order": "antiferromagnetic"}, "notes_on_the_results": {"notes": ["Within 1.5 eV of the Fermi level the density of states, per eV and atom and averaged over about 0.1 eV, is highest (0.65) at −0.70 eV. It stays above half of that from −0.83 to −0.58 eV. Within 1.5 eV of the Fermi level it is lowest (0.071) at −0.05 eV."]}, "run_times": {"this_property": ["Our DFT code, r²SCAN+rVV10 single point with density of states (14 atoms, 10×10×10 k-mesh, 18×18×18 k-mesh for the density of states, spin-polarised): 7.5 min on 16 vCPUs (Intel Xeon)."]}}